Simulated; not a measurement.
{"formula": "RbH2PO4", "space_group": "I-42d", "property": "the elastic constants, and the bulk, shear and Young's moduli, in a hybrid", "method": {"name": "small strains in a hybrid, starting from the crystal as relaxed in r²SCANh", "program": "dft", "run_in": "r²SCANh", "in_general": "The crystal is strained slightly along each independent direction, in the hybrid that relaxed it and its own magnetic order. Each cell's atoms are relaxed on a coarse k-mesh, and r²SCAN's change of stress on a fine one corrects for that, except in a magnetic or correlated insulator, or where a strain nearly closes r²SCAN's gap. The moduli are Hill's means at 0 K. The DFT code relaxes the crystal and each strained cell's atoms, and gives the stresses. Our own scripts combine them and fit the constants.", "caveats": ["In the real crystal, the H of each of the shortest hydrogen bonds lies in one of two places at random. Here it lies midway between them."]}, "values": {"bulk_modulus_in_GPa": null, "shear_modulus_in_GPa": null, "Young's_modulus_in_GPa": null}, "structure": {"cell": {"a": 7.551, "c": 7.258}, "sites": [["Rb", "4a", 0, 0, 0], ["H", "8d", 0.3644, 0.25, 0.125], ["P", "4b", 0, 0, 0.5], ["O", "16e", 0.0918, 0.6401, 0.8709]], "relaxed_in": "r²SCANh", "starting_structure": "a calculated one from the Materials Project"}, "notes_on_the_results": {"notes": ["There are no elastic constants in r²SCANh. The strained cells are first relaxed in r²SCAN, from the hybrid's structure. There a strain of about 1% moves atoms by up to 0.24 Å, too far for the stresses to be taken as linear in it, and one cell gains 9 meV per atom by that. So in that functional, and at that lattice, the crystal is very soft along that motion, or unstable."]}, "run_times": {"this_calculation": ["r²SCAN relaxation in a fixed cell for the elastic constants, 5 runs (16 atoms, 5×5×5 k-mesh): from 44 s (6 steps) to 3.0 min (22 steps) on 16 vCPUs, summing to 9.0 min."]}}